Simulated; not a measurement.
{"formula": "V2WSe2S4", "space_group": "P3m1", "property": "magnetic moments under pressure", "method": {"name": "r²SCAN+rVV10, from cells of slightly less and more volume with the shape and atoms relaxed, at 0 K", "program": "dft", "known_error": "In our tests of r²SCAN on three strongly magnetic metals, the net moment's fall with pressure was within 12% of the measured one in two of them, but three times too small in YFe₂, and in 29 crystals whose d ln m/d ln V was 1 or more, another meta-GGA found no magnetic order in half, and typically differed by a factor of two in the rest."}, "notes": ["Its molecules, chains or layers are only weakly bound to one another, so the modulus, and any slope per GPa, is rough.", "The values leave out spin–orbit coupling.", "The remaining notes are on the crystal's structure and ground state.", "r²SCAN+rVV10 can give a metal moments that are too large, or that the real one lacks, and can choose the wrong order."], "caution": "Some of these results are doubtful; see the notes after them.", "structure": {"cell": {"a": 3.221, "c": 19.289}, "sites": [["V", "1a", 0, 0, 0], ["V", "1b", "1/3", "2/3", 0.314], ["W", "1a", 0, 0, 0.6424], ["Se", "1b", "1/3", "2/3", 0.5544], ["Se", "1b", "1/3", "2/3", 0.7303], ["S", "1a", 0, 0, 0.2378], ["S", "1a", 0, 0, 0.3902], ["S", "1b", "1/3", "2/3", 0.0762], ["S", "1b", "1/3", "2/3", 0.9238]], "relaxed_in": "r²SCAN+rVV10", "starting_structure": "a calculated one from the Alexandria database"}, "values": {"log_moment_slope_with_log_volume": 0.61, "hydrostatic_bulk_modulus_GPa": 32.9}, "ground_state": {"method": "r²SCAN+rVV10", "program": "dft", "energy_above_hull_meV_per_atom": 76, "magnetic_order": "ferromagnetic", "kind_of_order_is_decided_in_this_method": false}, "notes_on_the_results": {"notes": ["With 2% less and more volume (steps of 0.02 in ln V), and the shape and atoms relaxed, in the same magnetic order, the pressure changes by +0.74 and −0.57 GPa, which is a bulk modulus of 32.9 GPa. Each 1% of volume changes a by 0.11% and c by 0.78%.", "The integral of the spin density's size, which is 0.30 μB per atom, changes by −1.32% when squeezed and by +1.10% when stretched, so d ln m/d ln V is 0.61. The net moment changes by −0.022 and +0.012 μB per formula unit.", "Its elastic constants didn't settle whether the structure is mechanically stable, and these results are for it with its symmetry kept.", "The remaining notes are on the crystal's structure and ground state.", "The magnetic order is undecided, since the lowest states are too close to rank with confidence.", "The ground state's bands, in r²SCAN+rVV10, touch or overlap only slightly, and that functional can close a real gap."]}, "run_times": {"this_property": ["r²SCAN+rVV10 relaxation in a fixed cell, 5 runs (9 atoms, 576 k-points, spin-polarised): from 19 s (1 step) to 47 s (5 steps) on 16 vCPUs (AMD EPYC), summing to 2.7 min."]}}